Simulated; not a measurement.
{"formula": "KAg3Cl6", "space_group": "Cmmm", "property": "band gap", "method": {"name": "HSE06, without phonons or spin–orbit coupling", "program": "dft", "known_error": "In our tests HSE06 closed several narrow gaps, of up to 0.3 eV, and an optical one of 0.75 eV. A zero can also be false where the real crystal has a lower symmetry."}, "notes": ["The calculation keeps the crystal's symmetry, so it could miss a gap that needs orbitals or charges to order, or atoms to pair."], "caution": "The crystal's structure or ground state is in some doubt; see the notes after the results.", "values": {"band_gap_eV": 0.0}, "structure": {"cell": {"a": 9.194, "b": 13.644, "c": 3.999}, "sites": [["K", "2a", 0, 0, 0], ["Ag", "2b", 0.5, 0, 0], ["Ag", "4f", 0.25, 0.25, 0.5], ["Cl", "4j", 0, 0.1783, 0.5], ["Cl", "8p", 0.1892, 0.3771, 0]], "relaxed_in": "r²SCAN+rVV10", "starting_structure": "a calculated one from the Alexandria database"}, "ground_state": {"method": "r²SCAN+rVV10", "program": "dft", "energy_above_hull_meV_per_atom": 34, "band_gap_eV": 0.0, "magnetic_order": "none"}, "notes_on_the_results": {"notes": ["The remaining notes are on the crystal's structure and ground state.", "By the formula's charges, there are holes on its Ag or its anions, which r²SCAN+rVV10 may spread too far. So the real crystal may have moments or a gap, as most other salts with such holes do in our calculations."]}, "run_times": {"this_property": ["HSE06 single point with band energies (10 atoms, 64 k-points, bands at 12 k-points): 30 s on 16 vCPUs (AMD EPYC).", "HSE06 single point (10 atoms, 64 k-points): 22 s on 16 vCPUs (AMD EPYC).", "Together these used 14 vCPU-minutes."]}}